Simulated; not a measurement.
{"formula": "LaScSb2", "space_group": "R-3m", "property": "band gap", "method": {"name": "HSE06, without phonons or spin–orbit coupling, but for the values that name the coupling", "program": "dft", "known_error": "In our tests HSE06 closed several narrow gaps, of up to 0.3 eV, and an optical one of 0.75 eV. A zero can also be false where the real crystal has a lower symmetry."}, "structure": {"cell": {"a": 4.396, "c": 21.336}, "sites": [["La", "3a", 0, 0, 0], ["Sc", "3b", 0, 0, 0.5], ["Sb", "6c", 0, 0, 0.2405]], "relaxed_in": "r²SCAN+rVV10", "starting_structure": "a calculated one from the Alexandria database"}, "values": {"band_gap_eV": 0.0, "band_gap_with_spin_orbit_eV": 0.0}, "ground_state": {"method": "r²SCAN+rVV10", "program": "dft", "energy_above_hull_meV_per_atom": 30, "band_gap_eV": 0.0, "band_gap_with_spin_orbit_eV": 0.0, "magnetic_order": "none"}, "notes_on_the_results": {"notes": ["When HSE06 is made self-consistent with spin–orbit coupling, there is still no gap."]}, "run_times": {"this_property": ["HSE06 single point (4 atoms, 108 k-points): 11 s on 16 vCPUs (AMD EPYC).", "r²SCAN+SOC single point with band energies (4 atoms, 256 k-points, with a search for the band edges over many further k-points): 8 s on 16 vCPUs (AMD EPYC).", "HSE06+SOC single point (4 atoms, 108 k-points): 51 s on 16 vCPUs (AMD EPYC).", "r²SCAN single point, 2 runs (4 atoms): 5 s (108 k-points) and 17 s (2,048 k-points) on 4 vCPUs (AMD EPYC).", "r²SCAN single point with band energies (4 atoms, 392 k-points, bands at 180 k-points): 12 s on 4 vCPUs (AMD EPYC).", "Together these used 21 vCPU-minutes."]}}